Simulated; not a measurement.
{"formula": "Ca5MgBr12", "space_group": "C2/m", "property": "refractive index and optical absorption", "method": {"name": "r²SCAN+rVV10 by independent particles, moved to HSE06's gap, without excitons, local fields, phonons or spin–orbit coupling", "program": "dft", "known_error": "In our tests on 54 crystals with direct gaps over 1.2 eV, it missed the refractive index measured below the gap by 3% on average, while Abbe numbers were about a quarter too high, and absorption near the edge was often only half the measured."}, "notes": ["Local fields would lower the index and the absorption most for light polarised perpendicular to its layers. In our tests on four layered semiconductors, that index less the one within the layers was 0.2 to 0.6 too high, so a large birefringence may be half the real one, and a small one many times too small or of the wrong sign.", "The onsets rest on HSE06's gap, which is too narrow in such halides, and leave out excitons, which lower a real edge and so take back part of that error. In our tests on five, that gap lay from 1.5 eV under the measured edge of absorption to 0.3 above it.", "The remaining notes are on the crystal's structure and ground state.", "The gap of a halide in r²SCAN+rVV10 is typically 25 to 35% too narrow, by our tests."], "caution": "Some of these results are doubtful; see the notes after them.", "structure": {"cell": {"a": 7.199, "b": 12.469, "c": 12.741, "beta": 100.85}, "sites": [["Ca", "2a", 0, 0, 0], ["Ca", "4g", 0, 0.3332, 0], ["Ca", "4h", 0, 0.1667, 0.5], ["Mg", "2d", 0, 0.5, 0.5], ["Br", "4i", 0.2279, 0, 0.6207], ["Br", "4i", 0.3751, 0, 0.1261], ["Br", "8j", 0.1964, 0.3438, 0.6207], ["Br", "8j", 0.124, 0.1668, 0.8722]], "relaxed_in": "r²SCAN+rVV10", "starting_structure": "a calculated one from the Alexandria database"}, "values": {"refractive_index_at_long_wavelengths": 1.79, "electronic_permittivity": 3.2, "refractive_index_at_589_nm": 1.82, "refractive_index_at_589_nm_by_polarisation": {"perpendicular to the ab plane": 1.8, "along a": 1.83, "along b": 1.83}, "birefringence_at_long_wavelengths": 0.03, "birefringence_at_589_nm": 0.032, "abbe_number": 34, "onset_of_direct_absorption_at_1_per_μm_eV": 5.83, "onset_above_band_gap_eV": 0.18, "onset_of_direct_absorption_at_10_per_μm_eV": 6.3, "direct_absorption_at_589_nm_per_μm": 0, "efficiency_of_an_ideal_solar_cell_0.5_μm_thick_by_direct_absorption_percent": 0.0}, "ground_state": {"method": "r²SCAN+rVV10", "program": "dft", "energy_above_hull_meV_per_atom": 8, "magnetic_order": "none"}, "notes_on_the_results": {"notes": ["Every transition is moved up by 0.55 eV, which makes the least direct gap 5.65 eV, as in HSE06. That is also its band gap. The calculated cell is nearly 3 copies of a smaller one, whose bands it folds together, so the least direct gap here may be an indirect gap of that smaller cell.", "The transition across r²SCAN+rVV10's least direct gap, at Γ in this cell's folded zone, is allowed: its Kane energy 2|p|²/m is 2.18 eV, as a mean over polarisations.", "Some polarisation reaches 1 per μm at 5.67 eV, and at 6.00 eV all of them do, a spread of 0.33 eV. The first polarisation lies perpendicular to the ab plane and the last along b, 90° apart.", "Up to 13 eV, the mean ε₂, smoothed by 0.1 eV, has peaks of 4.5 at 6.9 eV and 6.3 at 8.6 eV.", "Spin–orbit coupling, which is left out, narrows the band gap by 0.10 eV, and may move the onsets by as much."]}, "run_times": {"this_property": ["HSE06 single point with band energies (18 atoms, 12 k-points, bands at 4 k-points): 31 s on 16 vCPUs (Intel Xeon).", "r²SCAN+rVV10 single point with independent-particle optics (18 atoms, 40 k-points, 20-point k-mesh for the optics, 195 bands, k·p interpolation between the k-points): 97 s on 16 vCPUs (Intel Xeon).", "r²SCAN+rVV10 single point with independent-particle optics (18 atoms, 40 k-points, 1 k-point for the optics, 79 empty bands): 16 s on 16 vCPUs (Intel Xeon).", "Together these used 38 vCPU-minutes."]}}